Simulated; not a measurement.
{"formula": "Mg8Au2In", "space_group": "C2/m", "property": "optical response and colour of a metal", "method": {"name": "r²SCAN", "program": "dft", "known_error": "In our tests on 21 metals, its reflectance near 633 nm missed the measured one by 4 percentage points in the median, but by 19 to 28 in copper, TiN and AuAl₂, and in an earlier test by 38 in VN."}, "notes": ["The spectrum is that of independent particles, without local fields or spin–orbit coupling. The free electrons' damping isn't calculated, but taken as 0.1 eV. The transitions between bands are smeared by 0.1 eV, and their lifetimes, which would smooth peaks and dips, are left out.", "A reflectance is a flat surface's at normal incidence, and the colour is that of its mirror reflection in daylight. They and ε are means over polarisations. The film is free-standing and has that mean ε, and the sunlight is AM1.5G. The sphere is far smaller than the wavelength, and a value for a range is a mean over photon energy.", "The lowest plasmon is taken as the first energy at which ε₁ rises through zero with an ε₂ under 2, or under 5 if that zero is sharp. The strongest peak of energy loss can lie far higher. Over 8 eV ε₁ often grazes zero, so the plasmon can be many eV wide, and another zero could have counted. Its energy hasn't been tested against measurement."], "values": {"unscreened_plasma_energy_of_free_electrons_eV": 5.64, "least_unscreened_plasma_energy_over_polarisations_eV": 4.82, "polarisation_of_plasmon_and_onset": "in the direction in which the crystal conducts best", "lowest_plasmon_eV": 10.7, "interband_onset_eV": null, "reflectance_percent": {"450 nm": 79, "550 nm": 81, "633 nm": 81, "650 nm": 81}, "permittivity_at_633_nm": {"ε1": -24, "ε2": 17}, "interband_ε2": {"0.5 eV": 117, "0.75 eV": 74, "1 eV": 48, "1.25 eV": 41, "1.5 eV": 32, "2 eV": 15, "3 eV": 5.5, "5 eV": 1.4}, "plasmonic_quality_−ε1/ε2_at_633_nm": 1.5, "colour_CIELAB": {"L*": 92, "a*": 0, "b*": 1, "C*": 1}, "sunlight_absorbed_by_an_opaque_piece_percent": 19, "daylight_through_a_10_nm_film_percent": 23, "width_of_hyperbolic_range_eV": 0.0, "absorption_of_a_small_sphere_in_water_um2_per_um3": {"400 to 700 nm": 11, "700 to 1350 nm": 2.2}, "mean_interband_ε2_from_800_to_2500_nm": 57}, "structure": {"cell": {"a": 8.091, "b": 12.392, "c": 5.001, "beta": 106.25}, "sites": [["Mg", "4g", 0, 0.2425, 0], ["Mg", "4i", 0.3883, 0, 0.2003], ["Mg", "8j", 0.1969, 0.1265, 0.5858], ["Au", "4h", 0, 0.3126, 0.5], ["In", "2a", 0, 0, 0]], "relaxed_in": "r²SCAN", "starting_structure": "a calculated one from the Alexandria database"}, "ground_state": {"method": "r²SCAN", "program": "dft", "energy_above_hull_meV_per_atom": 69, "magnetic_order": "none"}, "notes_on_the_results": {"notes": ["The free electrons' plasma energy is 5.64 eV (6.2 at 34° from c, 5.8 along b and 4.8 at 50° from a). The plasmon is given for light polarised in the direction in which the crystal conducts best. With the transitions between bands, the lowest plasmon lies at 10.70 eV, where that polarisation's ε₁ rises through zero and ε₂, with the free electrons' part, is 0.53.", "For light polarised in the direction in which the crystal conducts best, the ε₂ of the transitions between bands is already over 1 at 0.3 eV, the lowest energy that is looked at, so no onset is given. A clear window, in which it stays under 1 just above the plasmon, is looked for only where the plasmon lies under 5 eV.", "At 633 nm, depending on the polarisation, the reflectance runs from 80 to 82%, a contrast of 2 points.", "The absorption of a small sphere of it in water has no strong, clear peak between 0.5 and 5 eV, but rises to 382 μm² per μm³ by 5 eV. The sphere's plasmon needs ε₁ near −3.5 and a small ε₂."]}, "run_times": {"this_property": ["r²SCAN single point with independent-particle optics (11 atoms, 270 k-points, 135-point k-mesh for the optics, 136 bands, k·p interpolation between the k-points): 24 s on 16 vCPUs (AMD EPYC)."]}}